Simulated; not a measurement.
{"formula": "GaAm3O6", "space_group": "Cmc2_1", "property": "orbital make-up of the electronic states", "method": {"name": "r²SCAN, with Löwdin's projections of the states", "program": "our DFT code", "known_error": "In our tests on 61 crystals, our DFT code and VASP agreed within 0.05 eV on a centre and 1 point on a share nine times in ten, but another choice of orbitals often changes a share by 10 to 60% of itself, and typically moves a centre by 0.1 eV, or by 0.3 for an early metal's d and 0.7 for a metal's p."}, "notes": ["Our DFT code projects the states on free atoms' orbitals, made orthogonal by Löwdin's method, and our own script averages over energy, so counts and shares are approximate.", "A shell's centre is the mean energy of the middle 80% of its filled states, over all its element's atoms, and its marks are the means around their 10% and 90% points. Its count includes its share of the bonds, so a formally empty shell has one too.", "What a shell has below the lowest energy that is counted, as in the 2s bands of N, O and F, is left out, so its count can be short.", "Energies are from the valence-band top, and states are counted down to −12 eV, or −17 for Ga 4s. A shell may have gaps between its marks, so its centre is a mean and needn't be a level. Weight in a distant band can pull a mark far out, and the centre too.", "In reality the 5f states of Am are much changed by spin–orbit coupling and by correlation, which are left out, so their figures are only a rough guide.", "The shares of the highest filled and the lowest empty state are means over any states that are degenerate with them. Those within 0.3 eV can differ, since a flatter band nearby can outweigh that state.", "The rest of the states lies in shells that aren't named, such as most elements' outer s, or in no orbital, as between the atoms. Most metals' empty p shells aren't projected on, so their neighbours' counts and shares take in part of that weight.", "The d shell of Am is wide enough to take in part of the neighbours' states, so its weight in the filled states can be too high.", "The remaining notes are on the crystal's structure and ground state.", "Nearly all the compounds of Am from which the hull is built are copies of like elements' compounds, so a missing competing phase is likelier than usual.", "A partly filled 5f shell has several states in r²SCAN, and a calculation can end in one that is up to 0.1 eV per atom above the lowest, with another gap and another ranking of the magnetic orders. In our tests against measurement, r²SCAN bound trivalent americium too weakly, by about 0.8 eV for each Am atom, and tetravalent by 0.4. So it can make americium divalent where it really isn't.", "The ground state's moments on americium are the spins alone, without the orbital moments that spin–orbit coupling brings. In trivalent americium, the usual kind, the orbital moment cancels the spin, so americium may really have no moment.", "r²SCAN puts the filled 5f levels of americium too high and the empty ones too low, so the real gap may be much wider than r²SCAN's, as it was by 1.5 to 2 eV in our tests of three dioxides.", "The ground state's two gaps alone don't show whether spin–orbit coupling has inverted the bands.", "With spin–orbit coupling a gap in r²SCAN is usually too narrow, unless the bands are inverted, so it needn't be nearer the real one than the gap without.", "r²SCAN can choose the wrong magnetic order, or give one to a crystal that really has none."], "values": {"filled_shells": {"Ga 4s": {"electrons_per_atom": 0.5, "centre_eV": -7.49, "lower_mark_eV": -7.7, "upper_mark_eV": -5.7}, "Ga 4p": {"electrons_per_atom": 0.8, "centre_eV": -5.37, "lower_mark_eV": -6.1, "upper_mark_eV": -4.1}, "Am 6d": {"electrons_per_atom": 1.1, "centre_eV": -4.77, "lower_mark_eV": -6.2, "upper_mark_eV": -3.0}, "Am 5f": {"electrons_per_atom": 6.2, "centre_eV": -1.0, "lower_mark_eV": -2.8, "upper_mark_eV": -0.4}, "O 2p": {"electrons_per_atom": 4.8, "centre_eV": -4.28, "lower_mark_eV": -6.0, "upper_mark_eV": -3.1}}, "shares_within_0.3_eV_of_the_valence_band_top_percent": {"Am 5f": 81, "O 2p": 15, "Am 6d": 1, "the rest": 2}, "shares_within_0.3_eV_of_the_conduction_band_bottom_percent": {"Am 5f": 85, "O 2p": 9, "Am 6d": 3, "the rest": 2}, "shares_of_the_highest_filled_state_percent": {"Am 5f": 76, "O 2p": 22, "Am 6d": 1, "the rest": 2}, "shares_of_the_lowest_empty_state_percent": {"Am 5f": 85, "O 2p": 10, "Am 6d": 3, "the rest": 1}, "other_spins_edge_below_the_valence_band_top_eV": 2.83, "other_spins_edge_above_the_conduction_band_bottom_eV": 1.27, "top_and_bottom_have_opposite_spins": false}, "structure": {"cell": {"a": 9.13, "b": 11.497, "c": 5.555}, "sites": [["Ga", "4a", 0, 0.1911, 0], ["Am", "4a", 0, 0.3938, 0.4239], ["Am", "8b", 0.1927, 0.1058, 0.4622], ["O", "4a", 0, 0.0417, 0.1289], ["O", "4a", 0, 0.2141, 0.6733], ["O", "8b", 0.1525, 0.262, 0.1724], ["O", "8b", 0.1591, 0.4848, 0.6948]], "relaxed_in": "r²SCAN", "starting_structure": "a guess, made by putting other elements into another crystal's structure, with its cell estimated from like compounds, by learned potentials and a fit to DFT's volumes"}, "ground_state": {"method": "r²SCAN", "program": "our DFT code", "energy_above_hull_meV_per_atom": 0, "magnetic_order": "ferromagnetic"}, "run_times": {"this_property": ["Our DFT code, r²SCAN single point with density of states (20 atoms, 96 k-points, 640-point k-mesh for the density of states, spin-polarised): 2.6 min on 16 vCPUs (AMD EPYC)."]}}